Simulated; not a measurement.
{"formula": "K3Tl3RuO8", "space_group": "C2/m", "property": "altermagnetism and spin splitting", "method": {"name": "r²SCAN", "program": "dft", "known_error": "Its classing of a given order agreed with a second analysis for all 137 antiferromagnets in our tests, so it is as sure as the calculated order and structure."}, "notes": ["These values belong to the calculated collinear order, which may well not be the real one, and another order would have others.", "The values leave out spin–orbit coupling.", "The remaining notes are on the crystal's structure and ground state.", "Without a U, r²SCAN can turn an insulating oxide or halide with moments into a metal.", "The magnetic orders were compared without spin–orbit coupling, which is strong on Ru, and can change which is lowest.", "r²SCAN can give a metal moments that are too large, or that the real one lacks, and can choose the wrong order."], "caution": "The crystal's structure or ground state is in some doubt; see the notes after the results.", "structure": {"cell": {"a": 11.609, "b": 6.82, "c": 7.326, "beta": 122.75}, "sites": [["K", "2a", 0, 0, 0], ["K", "4e", 0.25, 0.25, 0], ["Tl", "2d", 0, 0.5, 0.5], ["Tl", "4f", 0.25, 0.25, 0.5], ["Ru", "2c", 0, 0, 0.5], ["O", "4i", 0.2046, 0, 0.6756], ["O", "4i", 0.2767, 0, 0.3055], ["O", "8j", 0.0138, 0.2107, 0.3248]], "relaxed_in": "r²SCAN", "starting_structure": "a calculated one from the Alexandria database"}, "values": {"is_altermagnet": false, "largest_spin_moment_within_a_sphere_μB": 1.23}, "ground_state": {"method": "r²SCAN", "program": "dft", "energy_above_hull_meV_per_atom": 30, "magnetic_order": "antiferromagnetic", "kind_of_order_is_decided_in_this_method": false}, "notes_on_the_results": {"notes": ["In the calculated order, spins are parallel out to 6.82 Å, and opposed in all of the Ru–Ru pairs at 7.28 Å and in all at 7.33 Å. The real crystal's pattern can be another.", "It isn't an altermagnet, since a translation takes one spin's atoms to the other's, which makes the two spins' bands the same at every k-point. None of the orders that were searched is one.", "The remaining notes are on the crystal's structure and ground state.", "The magnetic order is undecided, since the lowest states are too close to rank with confidence."]}}